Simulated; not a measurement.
{"formula": "C2H4LiN5O6", "space_group": "C2/c", "property": "electric field gradients and quadrupole couplings", "method": {"name": "r²SCAN+rVV10", "program": "dft", "known_error": "In our tests on 74 crystals, 83 quadrupole couplings of various elements lay typically 10% from the measured ones, and within 25% four times in five, though small ones can be far off."}, "notes": ["The gradients are for atoms at rest. Vzz is the tensor's principal value of largest size. A coupling is the size of eQVzz/h, for the isotope's tabulated quadrupole moment Q (Stone, IAEA, INDC(NDS)-0833, 2021). A site's number counts its element's sites in the structure's order.", "Our tests had no ²H, and no ¹⁴N in a molecule. Where water or a CH₃, NH₃ or NH₄ group turns, a measured coupling is an average, and can be far smaller.", "The remaining notes are on the crystal's structure and ground state.", "The gap in r²SCAN+rVV10 is typically 20 to 30% too narrow, by our tests."], "caution": "Some of these results are doubtful; see the notes after them.", "values": {"sites": {"Li": {"Vzz_1e21_V_per_m2": 0.082, "asymmetry": 0.64, "isotope": "7Li", "quadrupole_coupling_size_MHz": 0.08, "highest_NQR_line_MHz": 0.042}, "C": {"Vzz_1e21_V_per_m2": 1.39, "asymmetry": 0.09}, "O1": {"Vzz_1e21_V_per_m2": -13.7, "asymmetry": 0.8, "isotope": "17O", "quadrupole_coupling_size_MHz": 8.48, "highest_NQR_line_MHz": 2.32}, "O2": {"Vzz_1e21_V_per_m2": -22.5, "asymmetry": 0.6, "isotope": "17O", "quadrupole_coupling_size_MHz": 13.9, "highest_NQR_line_MHz": 3.94}, "O3": {"Vzz_1e21_V_per_m2": -21.5, "asymmetry": 0.73, "isotope": "17O", "quadrupole_coupling_size_MHz": 13.3, "highest_NQR_line_MHz": 3.68}, "N1": {"Vzz_1e21_V_per_m2": -7.26, "asymmetry": 0.13, "Vzz_axis": "along b", "isotope": "14N", "quadrupole_coupling_size_MHz": 3.59, "highest_NQR_line_MHz": 2.81}, "N2": {"Vzz_1e21_V_per_m2": -8.62, "asymmetry": 0.44, "Vzz_axis": "at 41° to its shortest bond (to C)", "isotope": "14N", "quadrupole_coupling_size_MHz": 4.26, "highest_NQR_line_MHz": 3.66}, "N3": {"Vzz_1e21_V_per_m2": -1.77, "asymmetry": 0.3, "Vzz_axis": "at 62° to its shortest bond (to O)", "isotope": "14N", "quadrupole_coupling_size_MHz": 0.875, "highest_NQR_line_MHz": 0.722}, "H1": {"Vzz_1e21_V_per_m2": 3.51, "asymmetry": 0.13, "isotope": "2H", "quadrupole_coupling_size_MHz": 0.243, "highest_NQR_line_MHz": 0.19}, "H2": {"Vzz_1e21_V_per_m2": 3.88, "asymmetry": 0.12, "isotope": "2H", "quadrupole_coupling_size_MHz": 0.268, "highest_NQR_line_MHz": 0.209}}}, "structure": {"cell": {"a": 15.134, "b": 8.281, "c": 6.155, "beta": 113.89}, "sites": [["Li", "4e", 0, 0.0623, 0.25], ["C", "8f", 0.0694, 0.4265, 0.2676], ["O", "8f", 0.0834, 0.0906, 0.6612], ["O", "8f", 0.1748, 0.2303, 0.2706], ["O", "8f", 0.2216, 0.4811, 0.3025], ["N", "4e", 0, 0.3223, 0.25], ["N", "8f", 0.046, 0.4174, 0.7617], ["N", "8f", 0.1623, 0.3748, 0.2824], ["H", "8f", 0.0836, 0.2037, 0.7076], ["H", "8f", 0.1504, 0.0649, 0.6952]], "relaxed_in": "r²SCAN+rVV10", "starting_structure": "a calculated one from the Materials Cloud three-dimensional crystals database, as copied in the data set Massive Atomic Diversity"}, "ground_state": {"method": "r²SCAN+rVV10", "program": "dft", "energy_above_hull_meV_per_atom": 488, "magnetic_order": "none"}, "notes_on_the_results": {"notes": ["By Löwdin's projections, N1's p orbital along the axis of Vzz holds 1.56 electrons, and the two across it 1.18 each on average; N2's p orbital along the axis of Vzz holds 1.52 electrons, and the two across it 1.12 each on average; N3's p orbital along the axis of Vzz holds 1.13 electrons, and the two across it 1.06 each on average. These counts move charge from anions to cations, so they compare only between sites with like neighbours, and to about 0.03 electron. In our tests such counts followed large changes of a gradient, but not always those of about 10%.", "Where the asymmetry is near 1, Vzz's sign and axis say little."]}, "run_times": {"this_property": ["r²SCAN+rVV10 single point with electric field gradients (36 atoms, 120 k-points): 13 s on 16 vCPUs (Intel Xeon).", "r²SCAN+rVV10 single point (36 atoms, 120 k-points): 23 s on 16 vCPUs (Intel Xeon).", "Together these used 9.6 vCPU-minutes."]}}